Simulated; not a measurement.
{"formula": "V12CrAl3", "space_group": "Pmmm", "property": "plasma frequency and Fermi velocity", "method": {"name": "r²SCAN", "program": "The DFT code and BoltzTraP2 26.3.1", "known_error": "In our tests on 28 metals, its plasma frequencies missed the measured ones by 13% in the median and were mostly too high, most of all in the magnets Fe and FeSn, at 1.7 and 2.6 times the measured."}, "notes": ["BoltzTraP2 interpolated the bands from 1100 irreducible k-points. The sums over the Fermi surface are at 300 K, without spin–orbit coupling. The plasma frequency is Drude's, unscreened. All electrons are taken to have one mean free path λ, which isn't calculated. Correlations that make electrons heavier are left out.", "These are the figures of the magnetic order that is given, and can change much with that order.", "The remaining notes are on the crystal's structure and ground state.", "r²SCAN puts the magnetic metals Cr, Fe and Co too low in energy beside many of their compounds, so one that has been made can seem unstable, most of all where that element is among its competing phases.", "r²SCAN can give a metal moments that are too large, or that the real one lacks, and can choose the wrong order."], "structure": {"cell": {"a": 4.774, "b": 4.784, "c": 9.491}, "sites": [["V", "2i", 0.2567, 0, 0], ["V", "2j", 0.2545, 0, 0.5], ["V", "2r", 0, 0.5, 0.1218], ["V", "2r", 0, 0.5, 0.3767], ["V", "4v", 0.5, 0.2555, 0.2448], ["Cr", "1f", 0.5, 0.5, 0], ["Al", "1h", 0.5, 0.5, 0.5], ["Al", "2q", 0, 0, 0.25]], "relaxed_in": "r²SCAN", "starting_structure": "a calculated one from the Alexandria database"}, "values": {"plasma_frequency_eV": 2.18, "rms_fermi_velocity_1e5_m_per_s": 1.83, "resistivity_times_mean_free_path_1e-16_ohm_m2": 20.6, "lowest_plasma_frequency_eV": 1.96, "highest_plasma_frequency_eV": 2.32, "resistivity_times_mean_free_path_along_best_axis_1e-16_ohm_m2": 18.2, "resistivity_times_mean_free_path_along_worst_axis_1e-16_ohm_m2": 25.2, "spin_polarisation_of_current_percent": -28}, "ground_state": {"method": "r²SCAN", "program": "dft", "energy_above_hull_meV_per_atom": 78, "magnetic_order": "ferrimagnetic"}, "notes_on_the_results": {"notes": ["The plasma frequency is 2.32 eV along b, 2.26 along a and 1.96 along c, with a root mean square of 2.18.", "The resistivity times λ is 18.2 × 10⁻¹⁶ Ω m² along b, 19.6 along a and 25.2 along c, with a harmonic mean of 20.6.", "The mean plasma frequency is 1.31 eV for the majority spin and 1.75 eV for the minority spin, which add in squares. In these sums the two spins have 0.32 and 0.42 states per eV and atom, with root-mean-square velocities of 1.66 and 1.95 × 10⁵ m/s. With one relaxation time, the current's spin polarisation is 28%, in favour of the minority spin."]}, "run_times": {"this_property": ["r²SCAN single point with band energies, 9 runs (16 atoms, 432 k-points, spin-polarised): from 33 s (bands at 80 k-points) to 67 s (bands at 420 k-points) on 16 vCPUs (AMD EPYC), summing to 8.0 min.", "BoltzTraP2, band interpolation and Boltzmann transport, 4 runs (16 atoms): from 7 s (29 bands, 80 irreducible k-points) to 13 s (31 bands, 1,100 irreducible k-points) on 4 vCPUs (AMD EPYC), summing to 37 s.", "Together these used 2.2 vCPU-hours."]}}